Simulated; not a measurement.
{"formula": "K3Cu2ZnF9", "space_group": "P-3m1", "property": "magnetic ground state among collinear orders", "method": {"name": "r²SCAN", "program": "dft", "known_error": "On oxides and halides that come out as metals without a U in our tests, it told rightly whether a magnet has a net moment or is an antiferromagnet in 25 of 44, and gave moments to 32 of 38 that have no magnetic order. Its competing phases and elements may have used any of our builds. Put on one zero, their energies agreed within 0.13 meV per atom in nine of ten, but about one magnetic run in fifty ended in another state."}, "notes": ["The moments are spins alone, and a site's is that within a sphere whose radius is about 0.4 of its atom's shortest bond.", "A label such as F1 counts that element's sites, in the structure's order.", "Without a U, r²SCAN can turn an insulating oxide or halide with moments into a metal.", "r²SCAN can give a metal moments that are too large, or that the real one lacks, and can choose the wrong order."], "caution": "Some of these results are doubtful; see the notes after them.", "structure": {"cell": {"a": 5.689, "c": 6.965}, "sites": [["K", "1a", 0, 0, 0], ["K", "2d", "1/3", "2/3", 0.3347], ["Cu", "2d", "1/3", "2/3", 0.8364], ["Zn", "1b", 0, 0, 0.5], ["F", "3e", 0.5, 0, 0], ["F", "6i", 0.1667, 0.8333, 0.6681]], "relaxed_in": "r²SCAN", "starting_structure": "a calculated one from the Alexandria database"}, "values": {"magnetic_order": "ferromagnetic", "kind_of_order_is_decided_in_this_method": false, "net_moment_μB_per_formula_unit": 2.0, "magnetisation_T": 0.12, "site_moments_μB": {"Cu": 0.76, "F1": 0.09, "F2": 0.03}, "spin_polarisation_at_fermi_level_percent": -100, "whole_band_gap_of_the_insulating_spin_eV": 4.39, "list_of_orders": [{"order": "parallel spins", "energy_meV_per_magnetic_atom": 0}, {"order": "spins opposed in none of the Cu–Cu pairs at 4.00 Å and all at 5.72 Å", "energy_meV_per_magnetic_atom": 1.3}, {"order": "spins opposed in 1/6 of the Cu–Cu pairs at 4.00 Å and 1/3 at 5.72 Å", "energy_meV_per_magnetic_atom": 17.9}, {"order": "spins opposed in 1/3 of the Cu–Cu pairs at 4.00 Å and 1/3 at 5.72 Å", "energy_meV_per_magnetic_atom": 24}, {"order": "spins opposed in all of the Cu–Cu pairs at 4.00 Å and none at 5.72 Å", "energy_meV_per_magnetic_atom": 145}]}, "ground_state": {"method": "r²SCAN", "program": "dft", "energy_above_hull_meV_per_atom": 23}, "notes_on_the_results": {"notes": ["By their coarse meshes of k-points, the list's energies can be several meV off.", "The polarisation is averaged over about 0.1 eV, and is negative since it favours the minority spin.", "The magnetic order is undecided, since the lowest states are too close to rank with confidence. One of them has opposed spins and no net moment, and the values are for another. The pairs that F bridges at over 140° are Cu–F–Cu at 4.00 Å (180°).", "This is the lowest state found from ten collinear starts. The list's distances and energies, per Cu, are from rougher runs with fewer k-points, on the structure relaxed from parallel spins. With the full k-points, and relaxed only where that promised a gain, the best other state lies 2.2 meV per Cu higher. The list leaves out further states, from +25 up.", "The Cu ions lie on a symmetry axis and, by a rough count from the net moment, may have their d level partly filled, and no run started from a Jahn–Teller distortion that alternates from ion to ion. So r²SCAN could have missed a gap that needs such a distortion, or an order of the orbitals or charges.", "It is a half-metal, with its gap in the majority spin."]}}